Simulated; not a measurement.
{"formula": "Sn2GeSi", "space_group": "I-42d", "property": "infrared spectrum", "method": {"name": "r²SCAN, from the harmonic vibrations at Γ and the Born charges", "program": "dft", "known_error": "In our tests of r²SCAN on 200 measured infrared and Raman lines of 41 crystals, half of the frequencies were within 1.6% and nine in ten within 7%, soft ones worst, but no intensity was compared with a measurement."}, "notes": ["By symmetry, the optical modes are A1 + 3B1, seen in Raman spectra alone; 3B2 + 6E, seen in both Raman and infrared spectra; and 2A2, seen in neither.", "Only a few kinds of bond are examined in naming a mode's motion, so it may also stretch others.", "The lines are at their harmonic, transverse frequencies. Stability away from Γ wasn't calculated. Intensities are areas, averaged over directions and for a mole of the formula as it's written. A relative one has the largest as 100, and is null where symmetry forbids the line. Brackets give the direction of the field that is absorbed. Only the main shares of the kinetic energy are given.", "The remaining notes are on the crystal's structure and ground state.", "The ground state's two gaps alone don't show whether spin–orbit coupling has inverted the bands.", "With spin–orbit coupling a gap in r²SCAN is usually too narrow, unless the bands are inverted, so it needn't be nearer the real one than the gap without."], "caution": "Some of these results are doubtful; see the notes after them.", "structure": {"cell": {"a": 6.071, "c": 12.134}, "sites": [["Sn", "8d", 0.2558, 0.25, 0.125], ["Ge", "4a", 0, 0, 0], ["Si", "4b", 0, 0, 0.5]], "relaxed_in": "r²SCAN", "starting_structure": "a calculated one from the Alexandria database"}, "values": {"infrared_active_lines": 9, "strongest_line_cm-1": 343, "its_intensity_km_per_mol": 90.0, "total_intensity_km_per_mol": 204, "highest_polar_longitudinal_frequency_cm-1": 344, "lines": [{"frequency_cm-1": 63, "symmetry": "E (⊥ c)", "relative_intensity": 0, "raman_active": true, "kinetic_energy": "Sn 71%, Ge 24%"}, {"frequency_cm-1": 86, "symmetry": "E (⊥ c)", "relative_intensity": 1, "raman_active": true, "kinetic_energy": "Sn 84%"}, {"frequency_cm-1": 93, "symmetry": "B1", "relative_intensity": null, "raman_active": true, "kinetic_energy": "Sn 71%, Ge 23%"}, {"frequency_cm-1": 94, "symmetry": "B2 (∥ c)", "relative_intensity": 1, "raman_active": true, "kinetic_energy": "Sn 75%, Ge 16%"}, {"frequency_cm-1": 149, "symmetry": "A1", "relative_intensity": null, "raman_active": true, "kinetic_energy": "Sn 100%"}, {"frequency_cm-1": 149, "symmetry": "A2", "relative_intensity": null, "raman_active": false, "kinetic_energy": "Sn 100%"}, {"frequency_cm-1": 174, "symmetry": "A2", "relative_intensity": null, "raman_active": false, "kinetic_energy": "Sn 100%"}, {"frequency_cm-1": 207, "symmetry": "E (⊥ c)", "relative_intensity": 4, "raman_active": true, "kinetic_energy": "Ge 77%, Sn 17%", "motion": "stretches Sn–Ge"}, {"frequency_cm-1": 216, "symmetry": "B1", "relative_intensity": null, "raman_active": true, "kinetic_energy": "Ge 76%, Sn 23%", "motion": "stretches Sn–Ge"}, {"frequency_cm-1": 229, "symmetry": "B2 (∥ c)", "relative_intensity": 13, "raman_active": true, "kinetic_energy": "Ge 62%, Sn 37%", "motion": "stretches Sn–Ge"}, {"frequency_cm-1": 231, "symmetry": "E (⊥ c)", "relative_intensity": 14, "raman_active": true, "kinetic_energy": "Ge 68%, Sn 31%", "motion": "stretches Sn–Ge"}, {"frequency_cm-1": 321, "symmetry": "E (⊥ c)", "relative_intensity": 33, "raman_active": true, "kinetic_energy": "Si 87%", "motion": "stretches Sn–Si"}, {"frequency_cm-1": 336, "symmetry": "B1", "relative_intensity": null, "raman_active": true, "kinetic_energy": "Si 94%", "motion": "stretches Sn–Si"}, {"frequency_cm-1": 339, "symmetry": "B2 (∥ c)", "relative_intensity": 60, "raman_active": true, "kinetic_energy": "Si 82%, Sn 17%", "motion": "stretches Sn–Si"}, {"frequency_cm-1": 343, "symmetry": "E (⊥ c)", "relative_intensity": 100, "raman_active": true, "kinetic_energy": "Si 85%", "motion": "stretches Sn–Si"}]}, "ground_state": {"method": "r²SCAN", "program": "dft", "energy_above_hull_meV_per_atom": 91, "magnetic_order": "none"}, "notes_on_the_results": {"notes": ["The Born charges, as means over directions and each element's atoms, are 0.94 for Sn, −0.73 for Ge and −1.15 for Si.", "Spin–orbit coupling may invert the bands, and these values, which leave it out, could then be far off.", "The remaining notes are on the crystal's structure and ground state.", "In r²SCAN, a gap as narrow as this crystal's is often half the real one, or less."]}, "run_times": {"this_property": ["r²SCAN DFPT Γ-point phonons, permittivity and Born charges with their ground state (8 atoms, 200 k-points, further k-points of its own for the field's response): 2.1 min on 16 vCPUs (AMD EPYC)."]}}